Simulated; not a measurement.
{"formula": "Zr12Co6Sb", "space_group": "Im-3", "property": "relaxed structure and formation energy", "method": {"name": "r²SCAN", "program": "dft", "known_error": "On alloys and other crystals with few anions or none in our tests, it missed measured formation enthalpies by 0.05 eV per atom and volumes by 1.5% on average. Its competing phases and elements may have used any of our builds. Put on one zero, their energies agreed within 0.13 meV per atom in nine of ten, but about one magnetic run in fifty ended in another state."}, "notes": ["A learned potential took the relaxation's first steps, and DFT finished it. No distortion of lower symmetry was looked for, except any that an order of spins or orbitals brings, so the crystal may be unstable against one.", "The values with spin–orbit coupling rest on a further run, with no atom moved and the spins started along c. All the others leave it out.", "The hull is built from a list of measured and predicted phases of these elements, in the same method. Most of those were relaxed by a learned potential and then loosely by DFT, which in a few left the potential's cell as it was.", "In our tests the cohesive energies of 22 transition metals missed by 0.4 eV per atom on average, and a compound carries its elements' errors in proportion.", "The states at the Fermi level are averaged over about 0.1 eV.", "The formation energy is relative to ω-Zr (lower in r²SCAN than its usual form), ferromagnetic fcc Co (lower in r²SCAN than its usual form) and rhombohedral Sb.", "Our list of phases has no other structure of this formula, so none was compared.", "r²SCAN puts the magnetic metals Cr, Fe and Co too low in energy beside many of their compounds, so one that has been made can seem unstable, most of all where that element is among its competing phases. In our tests, the formation energies of CoSb, Co₂P, Zr₂Co, HfCo₂, FeGe, FeSi and Cr₃Si lay about 0.1 to 0.2 eV per atom above measured ones, but those of Pt's alloys with Cr or Fe (CrPt₃, FePt, FePt₃ and Fe₃Pt) lay about as far below."], "caution": "Some of these results are doubtful; see the notes after them.", "values": {"formation_energy_eV_per_atom": -0.194, "energy_above_hull_meV_per_atom": 135, "cohesive_energy_eV_per_atom": 5.41, "band_gap_eV": 0.0, "states_at_fermi_level_per_eV_per_atom": 0.96, "unenhanced_sommerfeld_coefficient_mJ_per_K2_per_mol_of_atoms": 2.27, "density_g_per_cm3": 7.12, "volume_Å3_per_atom": 19.26, "magnetic_order": "ferromagnetic", "kind_of_order_is_decided_in_this_method": false, "net_moment_μB_per_formula_unit": 1.51, "formation_energy_with_spin_orbit_eV_per_atom": -0.195, "band_gap_with_spin_orbit_eV": 0.0, "states_at_fermi_level_with_spin_orbit_per_eV_per_atom": 0.96, "dimensions_of_bonding": 3, "is_polar": false, "nearest_neighbours_Å": {"Zr–Co": 2.38, "Zr–Sb": 3.21}, "neighbours": {"Zr": "4 Co (1 at 2.38, 2 at 2.73 and 1 at 3.21 Å), 1 Sb at 3.21 Å and 9 Zr (5 at 3.34 and 4 at 3.39 Å)", "Co": "8 Zr (2 at 2.38, 4 at 2.73 and 2 at 3.21 Å) and 1 Co at 2.49 Å", "Sb": "12 Zr at 3.21 Å [icosahedron]"}, "lowest_mixture_of_other_formulas": [{"formula": "ZrCo", "space_group": "Pm-3m", "share_of_atoms": 0.579, "formation_energy_eV_per_atom": -0.318, "structure_is_from": "the Materials Project"}, {"formula": "Zr6CoSb2", "space_group": "P-62m", "share_of_atoms": 0.237, "formation_energy_eV_per_atom": -0.609, "structure_is_from": "the Materials Project"}, {"formula": "Zr", "share_of_atoms": 0.184}], "energy_above_that_mixture_meV_per_atom": 135}, "structure": {"cell": {"a": 9.012}, "sites": [["Zr", "24g", 0, 0.1851, 0.3043], ["Co", "12e", 0.1382, 0, 0.5], ["Sb", "2a", 0, 0, 0]], "relaxed_in": "r²SCAN", "before_relaxation": {"source": "a calculated one from the Alexandria database", "space_group": "Im-3", "cell": {"a": 9.03}, "sites": [["Zr", "24g", 0, 0.187, 0.3001], ["Co", "12e", 0.1354, 0, 0.5], ["Sb", "2a", 0, 0, 0]]}}, "notes_on_the_results": {"notes": ["Its moments are too faint for the states to be ranked, so the kind of order isn't decided.", "DFT often gives a metal weak moments that the real one lacks, so this one's may not be real."]}, "run_times": {"relaxation_and_ground_state": ["The learned potential PET-OMat, first guess at the structure, which DFT may not use (19 atoms): 7 s on 4 vCPUs (Intel Xeon).", "r²SCAN single point, 3 runs (19 atoms): from 20 s (5×5×5 k-mesh, light settings) to 45 s (108 k-points, spin-polarised, light settings) on 4 vCPUs (Intel Xeon), summing to 97 s.", "r²SCAN single point, 7 runs (spin-polarised): from 11 s (19 atoms, 5×5×5 k-mesh, light settings) to 2.0 min (38 atoms, 54 k-points, light settings) on 16 vCPUs (Intel Xeon), summing to 6.6 min.", "r²SCAN relaxation (19 atoms, 5×5×5 k-mesh, spin-polarised, 5 steps): 29 s on 16 vCPUs (Intel Xeon).", "r²SCAN single point with band energies (19 atoms, 256 k-points, bands at 59 k-points, spin-polarised): 43 s on 16 vCPUs (Intel Xeon).", "r²SCAN single point with density of states (19 atoms, 4×4×4 k-mesh, 8×8×8 k-mesh for the density of states, spin-polarised): 21 s on 16 vCPUs (Intel Xeon).", "r²SCAN+SOC single point with density of states (19 atoms, 4×4×4 k-mesh, 8×8×8 k-mesh for the density of states): 3.4 min on 16 vCPUs (Intel Xeon).", "Together these used 3.2 vCPU-hours."]}}